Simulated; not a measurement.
{"formula": "RaCa2As2", "space_group": "P-3m1", "property": "relaxed structure and formation energy", "method": {"name": "r²SCAN+rVV10", "program": "dft", "known_error": "On compounds with a large volume per atom in our tests, it missed measured formation enthalpies by 0.06 eV per atom and volumes by 1.7% on average."}, "notes": ["A learned potential took the relaxation's first steps, and DFT finished it. No distortion of lower symmetry was looked for, except any that an order of spins or orbitals brings, so the crystal may be unstable against one.", "The values with spin–orbit coupling rest on a further run, with no atom moved. All the others leave it out.", "The hull is built from a list of measured and predicted phases of these elements, in the same method. Most of those were relaxed by a learned potential and then loosely by DFT, which in a few left the potential's cell as it was.", "The formation energy is relative to bcc Ra, fcc Ca and grey As.", "Our list of phases has no other structure of this formula, so none was compared.", "Nearly all the compounds of Ra from which the hull is built are copies of like elements' compounds, so a missing competing phase is likelier than usual.", "Radium has no stable isotope, so this crystal is radioactive.", "The gap in r²SCAN+rVV10 is typically 20 to 30% too narrow, by our tests."], "values": {"formation_energy_eV_per_atom": -1.361, "energy_above_hull_meV_per_atom": 0, "cohesive_energy_eV_per_atom": 3.81, "band_gap_eV": 1.77, "gap_is_direct": true, "least_direct_gap_eV": 1.77, "density_g_per_cm3": 4.48, "volume_Å3_per_atom": 33.8, "magnetic_order": "none", "formation_energy_with_spin_orbit_eV_per_atom": -1.363, "band_gap_with_spin_orbit_eV": 1.68, "least_direct_gap_with_spin_orbit_eV": 1.76, "dimensions_of_bonding": 3, "is_polar": false, "nearest_neighbours_Å": {"Ca–As": 2.95, "Ra–As": 3.55}, "neighbours": {"Ra": "6 As at 3.55 Å [RaAs₆ octahedron]", "Ca": "4 As (3 at 2.95 and 1 at 3.03 Å) [CaAs₄ tetrahedron]", "As": "4 Ca (3 at 2.95 and 1 at 3.03 Å) and 3 Ra at 3.55 Å"}, "shortest_distances_of_other_pairs_Å": {"Ca–Ca": 3.57}, "lowest_mixture_of_other_formulas": [{"formula": "Ca3As2", "space_group": "Pnma", "share_of_atoms": 0.5, "formation_energy_eV_per_atom": -1.382, "structure_is_from": "our own calculations"}, {"formula": "Ra2CaAs2", "space_group": "P2_1/c", "share_of_atoms": 0.5, "formation_energy_eV_per_atom": -1.287, "structure_is_by_analogy": true}], "energy_above_that_mixture_meV_per_atom": -27}, "structure": {"cell": {"a": 4.89, "c": 8.159}, "sites": [["Ra", "1a", 0, 0, 0], ["Ca", "2d", "1/3", "2/3", 0.366], ["As", "2d", "1/3", "2/3", 0.7368]], "relaxed_in": "r²SCAN+rVV10", "before_relaxation": {"source": "a guess, made by putting other elements into another crystal's structure, with its cell estimated from like compounds, by learned potentials and a fit to DFT's volumes", "space_group": "P-3m1", "cell": {"a": 4.956, "c": 8.198}, "sites": [["Ra", "1a", 0, 0, 0], ["Ca", "2d", "1/3", "2/3", 0.3646], ["As", "2d", "1/3", "2/3", 0.7327]]}}, "notes_on_the_results": {"notes": ["Through its 6 As, Ra shares edges with 6 Ra and 6 Ca, and corners with 12 Ca. Through its 4 As, Ca shares edges with 3 Ra and 3 Ca, and corners with 6 Ra and 6 Ca (Ca–As–Ca 112°).", "The relaxed crystal is itself among the listed phases, one built by analogy with a form of BaMg₂As₂.", "No moments survive from a start with parallel spins.", "The band gap is direct, at M. The valence bands are as high at L, to within 0.01 eV."]}, "run_times": {"relaxation_and_ground_state": ["The learned potential PET-MAD, first guess at the structure, which DFT may not use (5 atoms): 10 s on 4 vCPUs (AMD EPYC).", "r²SCAN+rVV10 single point, 3 runs (5 atoms): from 19 s (48 k-points) to 54 s (75 k-points, spin-polarised) on 4 vCPUs (Intel Xeon), summing to 93 s.", "r²SCAN+rVV10 relaxation (5 atoms, 75 k-points, 5 steps): 75 s on 4 vCPUs (Intel Xeon).", "r²SCAN+rVV10 single point with band energies, 4 runs (5 atoms, 75 k-points): from 11 s (bands at 12 k-points) to 19 s (bands at 68 k-points) on 4 vCPUs (Intel Xeon), summing to 64 s.", "r²SCAN+rVV10+SOC single point with band energies (5 atoms, 48 k-points, bands at 9 k-points): 81 s on 4 vCPUs (Intel Xeon).", "Together these used 22 vCPU-minutes."]}}